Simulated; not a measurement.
{"formula": "InNbO4", "space_group": "Pnc2", "property": "relaxed structure and formation energy", "method": {"name": "r²SCAN", "program": "dft", "known_error": "On oxides and halides in our tests, it missed measured formation enthalpies by 0.07 eV per atom and volumes by 1% on average. Its competing phases and elements may have used any of our builds. Put on one zero, their energies agreed within 0.13 meV per atom in nine of ten, but about one magnetic run in fifty ended in another state."}, "notes": ["A learned potential took the relaxation's first steps, and DFT finished it. No distortion of lower symmetry was looked for, except any that an order of spins or orbitals brings, so the crystal may be unstable against one.", "The hull is built from a list of measured and predicted phases of these elements, in the same method. Most of those were relaxed by a learned potential and then loosely by DFT, which in a few left the potential's cell as it was.", "In our tests the cohesive energies of 22 transition metals missed by 0.4 eV per atom on average, and a compound carries its elements' errors in proportion.", "A label such as O1 counts that element's sites, in the structure's order.", "The formation energy is relative to tetragonal In, bcc Nb and O₂ molecules.", "In a wide-gap oxide of Ti, V, Nb, Ta, Mo or W, the gap in r²SCAN is typically 0 to 15% below the measured edge of absorption, by our tests."], "values": {"formation_energy_eV_per_atom": -2.486, "energy_above_hull_meV_per_atom": 24, "cohesive_energy_eV_per_atom": 5.85, "band_gap_eV": 3.83, "gap_is_direct": false, "least_direct_gap_eV": 3.86, "density_g_per_cm3": 6.19, "volume_Å3_per_atom": 12.16, "magnetic_order": "none", "dimensions_of_bonding": 3, "is_polar": true, "nearest_neighbours_Å": {"Nb–O": 1.87, "In–O": 2.13}, "neighbours": {"In": "6 O (2 at 2.13, 2 at 2.17 and 2 at 2.20 Å) [InO₆ octahedron, angles 74 to 109°]", "Nb": "6 O (2 at 1.87, 2 at 1.95 and 2 at 2.27 Å) [NbO₆ octahedron, uneven bonds, angles 77 to 105°]", "O1": "1 Nb at 1.95 Å and 2 In at 2.13 and 2.20 Å", "O2": "2 Nb at 1.87 and 2.27 Å and 1 In at 2.17 Å"}, "shortest_distances_of_other_pairs_Å": {"In–Nb": 3.38, "In–In": 3.78, "Nb–Nb": 3.78}, "lowest_mixture_of_other_formulas": [{"formula": "Nb2O5", "space_group": "C2/c", "share_of_atoms": 0.583, "formation_energy_eV_per_atom": -2.889, "structure_is_from": "the Materials Project"}, {"formula": "In2O3", "space_group": "Ia-3", "share_of_atoms": 0.417, "formation_energy_eV_per_atom": -1.851, "structure_is_from": "the Materials Project"}], "energy_above_that_mixture_meV_per_atom": -30}, "measured": ["Measured on NbInO4 (P2/c): volume 11.96 Å³/atom (diffraction)."], "structure": {"cell": {"a": 5.2, "b": 4.831, "c": 5.808}, "sites": [["In", "2a", 0, 0, 0], ["Nb", "2b", 0.5, 0, 0.3729], ["O", "4c", 0.1947, 0.2097, 0.2873], ["O", "4c", 0.3434, 0.7424, 0.5695]], "relaxed_in": "r²SCAN", "before_relaxation": {"source": "a guess, made by putting other elements into a known structure and scaling its cell", "space_group": "Pnc2", "cell": {"a": 5.258, "b": 4.904, "c": 5.933}, "sites": [["In", "2a", 0, 0, 0], ["Nb", "2b", 0.5, 0, 0.3497], ["O", "4c", 0.1769, 0.2272, 0.28], ["O", "4c", 0.3316, 0.7268, 0.5543]]}}, "notes_on_the_results": {"notes": ["Through its 6 O, In shares edges with 2 Nb, and corners with 4 In (In–O–In 122°) and 4 Nb. Through its 6 O, Nb shares edges with 2 In, and corners with 4 In and 4 Nb (Nb–O–Nb 131°).", "The crystal lies 24 meV per atom above another structure of this formula, a measured one (COD 1524100) in space group P2/c. That structure has a formation energy of −2.510 eV per atom and 12.1 Å³ per atom, and is listed with 12 atoms in its primitive cell. On its own mesh of k-points, that structure's gap is 3.8 eV in r²SCAN.", "No moments survive from a start with parallel spins.", "The band gap is indirect, from a point near k = (0.23, 0, 0) to a point near k = (0.18, 0.24, 0). The least direct gap lies at a point near k = (0.2, 0.21, 0). Here k is in the reciprocal axes of the conventional cell."]}, "run_times": {"relaxation_and_ground_state": ["The learned potential PET-MAD, first guess at the structure, which DFT may not use (12 atoms): 13 s on 4 vCPUs (Intel Xeon).", "r²SCAN single point, 2 runs (12 atoms): 13 s (72 k-points, spin-polarised) and 18 s (256 k-points) on 4 vCPUs (AMD EPYC).", "r²SCAN relaxation (12 atoms, 72 k-points, 5 steps): 13 s on 4 vCPUs (AMD EPYC).", "r²SCAN single point with band energies, 4 runs (12 atoms, 72 k-points): from 8 s (bands at 15 k-points) to 20 s (bands at 97 k-points) on 4 vCPUs (AMD EPYC), summing to 50 s.", "Together these used 7.1 vCPU-minutes."]}}